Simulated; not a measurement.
{"formula": "BaCaTaN3", "space_group": "Cmcm", "property": "phonon spectrum", "method": {"name": "harmonic phonons by finite displacements in r²SCAN", "program": "Our DFT code for the forces and phonopy 4.13 for the interpolation, with our own scripts for the force constants and sums", "known_error": "In our tests of r²SCAN, 11 of 136 crystals with a measured structure had an imaginary mode, and in 7 crystals whose lowest mode was at 20i to 73i cm⁻¹, VASP's lay within 9 cm⁻¹ of it."}, "notes": ["The force constants are from frozen waves at 6 distinct wavevectors, on a superlattice that is at least 11 Å across.", "The LO–TO splitting is from Born charges and ε∞ found by perturbation theory in our DFT code with r²SCAN.", "The optical frequencies at Γ are without the shift of the longitudinal modes.", "The zone's boundary is listed only where a wave doubles the cell.", "The dispersion's lines are in the reciprocal axes of the conventional cell, and run from Γ up to the wave that doubles the primitive cell. A point with * is interpolated, which is least sure for the lowest branches, and can make a real mode imaginary. At ζ = 0 the longitudinal modes have their shift for that direction.", "A negative frequency is an imaginary one.", "Wavevectors q are in the reciprocal axes of the conventional cell. After ≡ comes the shortest equivalent one.", "The values leave out spin–orbit coupling.", "The remaining notes are on the crystal's structure and ground state.", "The gap in r²SCAN is typically 20 to 30% too narrow, by our tests."], "caution": "Some of these results are doubtful; see the notes after them.", "values": {"has_imaginary_modes": true, "most_imaginary_frequency_cm-1": -77, "most_imaginary_at": "Γ", "highest_frequency_cm-1": 834, "optical_frequencies_at_gamma_cm-1": [-77, 63, 71, 83, 84, 85, 91, 145, 150, 188, 190, 214, 251, 252, 267, 268, 275, 283, 310, 323, 341, 350, 398, 441, 478, 499, 500, 603, 643, 688, 697, 789, 803], "highest_longitudinal_frequency_at_gamma_cm-1": 832, "frequencies_at_zone_boundary_cm-1": {"q = (0, 0, 1/2)": [-46, -46, 57, 57, 81, 81, 85, 85, 92, 92, 171, 171, 211, 211, 236, 236, 278, 278, 291, 291, 322, 322, 325, 325, 400, 400, 463, 463, 566, 566, 661, 661, 686, 686, 787, 787], "q = (1, 0, 0) ≡ (0, 1, 0)": [-25, 39, 57, 63, 66, 66, 84, 92, 94, 126, 129, 159, 184, 192, 218, 241, 241, 243, 246, 280, 287, 319, 331, 332, 350, 400, 468, 478, 499, 499, 602, 643, 704, 735, 803, 834], "q = (1/2, 1/2, 0)": [29, 47, 58, 63, 65, 80, 87, 91, 111, 126, 135, 153, 179, 195, 200, 250, 265, 280, 294, 298, 301, 306, 310, 334, 380, 399, 426, 507, 536, 612, 620, 624, 676, 705, 796, 812], "q = (1/2, 1/2, 1/2)": [56, 56, 59, 59, 81, 81, 99, 99, 125, 125, 167, 167, 180, 180, 259, 259, 282, 282, 293, 293, 315, 315, 360, 360, 403, 403, 503, 503, 592, 592, 621, 621, 664, 664, 791, 791], "q = (1, 0, 1/2) ≡ (0, 1, 1/2)": [57, 57, 73, 73, 85, 85, 87, 87, 111, 111, 184, 184, 201, 201, 227, 227, 250, 250, 287, 287, 308, 308, 323, 323, 423, 423, 464, 464, 565, 565, 616, 616, 698, 698, 806, 806]}, "dispersion_cm-1": {"(ζ, 0, 0)": {"ζ = 0": [-77, 0, 0, 0, 71, 83, 84, 85, 91, 95, 145, 150, 188, 190, 214, 251, 266, 267, 268, 275, 283, 319, 323, 341, 350, 398, 441, 499, 500, 603, 643, 648, 688, 697, 789, 803], "ζ = 1/2*": [-43, 49, 71, 76, 77, 79, 80, 84, 114, 127, 129, 163, 181, 188, 193, 259, 269, 277, 283, 294, 294, 314, 330, 332, 380, 388, 429, 507, 536, 613, 621, 624, 685, 702, 792, 811], "ζ = 1": [-25, 39, 57, 63, 66, 66, 84, 92, 94, 126, 129, 159, 184, 192, 218, 241, 241, 243, 246, 280, 287, 319, 331, 332, 350, 400, 468, 478, 499, 499, 602, 643, 704, 735, 803, 834]}, "(0, ζ, 0)": {"ζ = 0": [-77, 0, 0, 0, 63, 71, 84, 85, 91, 122, 145, 150, 188, 190, 214, 251, 252, 267, 275, 276, 283, 310, 323, 341, 350, 398, 471, 478, 499, 500, 603, 643, 688, 748, 803, 832], "ζ = 1/2*": [29, 36, 37, 62, 65, 66, 77, 80, 86, 119, 133, 149, 188, 188, 216, 238, 247, 261, 266, 282, 283, 315, 318, 346, 347, 399, 470, 478, 499, 500, 602, 643, 695, 742, 803, 834], "ζ = 1": [-25, 39, 57, 63, 66, 66, 84, 92, 94, 126, 129, 159, 184, 192, 218, 241, 241, 243, 246, 280, 287, 319, 331, 332, 350, 400, 468, 478, 499, 499, 602, 643, 704, 735, 803, 834]}, "(0, 0, ζ)": {"ζ = 0": [-77, 0, 0, 0, 63, 71, 83, 85, 91, 96, 145, 151, 188, 190, 251, 251, 252, 267, 268, 275, 283, 310, 324, 341, 350, 441, 478, 499, 500, 603, 643, 654, 688, 697, 789, 803], "ζ = 1/4*": [-63, -29, 39, 62, 70, 75, 81, 85, 91, 108, 137, 167, 192, 207, 235, 258, 269, 277, 280, 286, 288, 308, 339, 340, 357, 429, 456, 488, 531, 593, 651, 658, 685, 692, 787, 796], "ζ = 1/2": [-46, -46, 57, 57, 81, 81, 85, 85, 92, 92, 171, 171, 211, 211, 236, 236, 278, 278, 291, 291, 322, 322, 325, 325, 400, 400, 463, 463, 566, 566, 661, 661, 686, 686, 787, 787]}}, "density_of_states": {"bin_width_cm-1": 50, "percent_of_modes": [3, 19, 7, 9, 4, 14, 9, 4, 3, 4, 3, 3, 5, 5, 2, 3, 2], "percent_imaginary": 0.8}, "mean_frequency_cm-1": null, "zero_point_energy_meV_per_atom": null, "vibrational_entropy_J_per_K_mol_atoms": null, "isochoric_heat_capacity_J_per_K_mol_atoms": null}, "structure": {"cell": {"a": 6.022, "b": 11.388, "c": 5.809}, "sites": [["Ba", "4c", 0, 0.2468, 0.25], ["Ca", "4c", 0, 0.9299, 0.25], ["Ta", "4c", 0, 0.5544, 0.25], ["N", "4c", 0, 0.7222, 0.25], ["N", "8e", 0.2766, 0, 0]], "relaxed_in": "r²SCAN", "starting_structure": "a calculated one from the Alexandria database"}, "ground_state": {"method": "r²SCAN", "program": "our DFT code", "energy_above_hull_meV_per_atom": 8, "magnetic_order": "none"}, "notes_on_the_results": {"notes": ["There are imaginary modes at 3 of the 6 wavevectors that were calculated. The lowest calculated mode is 77i cm⁻¹ at Γ. It has 66% of its kinetic energy on N, 17% on Ba and 10% on Ta. N moves furthest. So the crystal would distort at 0 K, unless zero-point motion prevents it. Heat can make such a structure stable, which harmonic phonons can't show.", "The sums over the modes don't count as values, since they need every mode to be real. With every imaginary mode, which is 0.8% of all, taken as a real one of the same size, the sums over the zone give a mean frequency of 318 cm⁻¹, a zero-point energy of 59.1 meV per atom, and at 298 K an entropy of 25.2 and a heat capacity of 19.8 J/(K·mol of atoms). The lowest gap in the spectrum runs from 748 to 786 cm⁻¹."]}, "run_times": {"this_property": ["Our DFT code, r²SCAN single point, 13 runs (12 atoms, 128 k-points): 13 to 32 s each on 4 vCPUs (AMD EPYC), summing to 5.6 min.", "Our DFT code, r²SCAN single point, 38 runs (24 atoms, 64 k-points): 15 to 22 s each on 16 vCPUs (AMD EPYC), summing to 12 min.", "Our DFT code, r²SCAN DFPT permittivity and Born charges with their ground state (12 atoms, 96 k-points, further k-points of its own for the field's response): 34 s on 16 vCPUs (AMD EPYC).", "phonopy, phonon spectrum and thermal properties from given force constants (12 atoms): 4 s on 4 vCPUs (AMD EPYC).", "phonopy, phonon density of states from given force constants (12 atoms): 2 s on 4 vCPUs (AMD EPYC).", "phonopy, phonon dispersion from given force constants (12 atoms): 2 s on 4 vCPUs (AMD EPYC).", "Together these used 3.6 vCPU-hours."]}}